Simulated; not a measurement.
{"formula": "VPd6Cu5", "space_group": "Cmmm", "property": "plasma frequency and Fermi velocity", "method": {"name": "r²SCAN", "program": "The DFT code and BoltzTraP2 26.3.1", "known_error": "In our tests on 28 metals, its plasma frequencies missed the measured ones by 13% in the median and were mostly too high, most of all in the magnets Fe and FeSn, at 1.7 and 2.6 times the measured."}, "notes": ["BoltzTraP2 interpolated the bands from 4214 irreducible k-points. The sums over the Fermi surface are at 300 K, without spin–orbit coupling, averaged over magnetic domains. The plasma frequency is Drude's, unscreened. All electrons are taken to have one mean free path λ, which isn't calculated. Correlations that make electrons heavier are left out.", "These are the figures of the magnetic order that is given, and can change much with that order.", "The remaining notes are on the crystal's structure and ground state.", "r²SCAN can give a metal moments that are too large, or that the real one lacks, and can choose the wrong order."], "structure": {"cell": {"a": 3.985, "b": 11.954, "c": 6.762}, "sites": [["V", "2a", 0, 0, 0], ["Pd", "4l", 0, 0.5, 0.2472], ["Pd", "8n", 0, 0.1663, 0.2506], ["Cu", "2d", 0, 0, 0.5], ["Cu", "4i", 0, 0.332, 0], ["Cu", "4j", 0, 0.3349, 0.5]], "relaxed_in": "r²SCAN", "starting_structure": "a calculated one from the Alexandria database"}, "values": {"plasma_frequency_eV": 2.95, "rms_fermi_velocity_1e5_m_per_s": 3.08, "resistivity_times_mean_free_path_1e-16_ohm_m2": 21.2, "lowest_plasma_frequency_eV": 2.83, "highest_plasma_frequency_eV": 3.12, "resistivity_times_mean_free_path_along_best_axis_1e-16_ohm_m2": 20.3, "resistivity_times_mean_free_path_along_worst_axis_1e-16_ohm_m2": 22.8}, "ground_state": {"method": "r²SCAN", "program": "dft", "energy_above_hull_meV_per_atom": 0, "magnetic_order": "antiferromagnetic"}, "notes_on_the_results": {"notes": ["The plasma frequency is 3.12 eV along c, 2.88 along a and 2.83 along b, with a root mean square of 2.95. On their own k-mesh, these sums have 0.47 states per eV and atom at the Fermi level.", "The resistivity times λ is 20.3 × 10⁻¹⁶ Ω m² along c, 20.7 along b and 22.8 along a, with a harmonic mean of 21.2."]}, "run_times": {"this_property": ["r²SCAN single point with band energies, 44 runs (24 atoms, 270 k-points, spin-polarised): from 77 s (bands at 97 k-points) to 3.3 min (bands at 176 k-points) on 16 vCPUs, summing to 1.9 h.", "BoltzTraP2, band interpolation and Boltzmann transport, 4 runs (24 atoms, 22 bands): from 5 s (193 irreducible k-points) to 16 s (1,412 irreducible k-points) on 4 vCPUs (AMD EPYC), summing to 37 s.", "BoltzTraP2, band interpolation and Boltzmann transport (24 atoms, 22 bands, 4,214 irreducible k-points): 54 s on 32 vCPUs (AMD EPYC).", "Together these used 31 vCPU-hours."]}}